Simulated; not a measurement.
{"formula": "PbHfO3", "space_group": "Pbam", "property": "formation and cohesive energy", "units": {"formation energy": "eV per atom", "cohesive energy": "eV per atom"}, "notes": ["The measured volume is a single paper's, mostly at room temperature, and other papers' can differ from it by 1 or 2%.", "These energies are for 0 K, without zero-point motion, and without spin–orbit coupling unless their method names it.", "The starting structure is a measured one from the Crystallography Open Database, with 40 atoms in the primitive cell.", "A method without structure_from relaxed the crystal itself. Its time sums all of its runs on this crystal, with any search of magnetic orders. A method with structure_from starts from that ground state, whose runs its time leaves out, and so does one with relaxed_again_from, which then relaxes the crystal by its own method. Runs on elements and free atoms, which many crystals share, are mostly left out too. Machines differ, so like runs' times can differ severalfold. K-points are counted before symmetry."], "notes_on_several_methods": [{"methods": ["r²SCAN", "r²SCAN+rVV10", "r²SCAN+rVV10, corrected for spin–orbit coupling", "r²SCAN, corrected for spin–orbit coupling"], "note": "In tests, the formation energies of hafnium's oxides and nitrides differed by up to 0.07 eV per atom between programs that used the same functional."}], "calculated": {"the local density approximation": [{"method": "LDA", "program": "our DFT code", "notes": ["Its PAW files were made for PBE, and in tests two programs' LDA formation energies typically differed by 0.01 eV per atom, and by 0.02 in oxides."], "values": {"formation energy": -2.816}, "volume_above_measured_percent": -3.2, "vCPU_hours": 0.69, "longest_run": "Our DFT code, LDA relaxation (40 atoms, 16 k-points, 7 steps): 90 s on 16 vCPUs (AMD EPYC)"}], "GGAs": [{"method": "BLYP", "program": "our DFT code", "values": {"formation energy": -2.631}, "volume_above_measured_percent": 7.0, "vCPU_hours": 0.66, "longest_run": "Our DFT code, BLYP single point (40 atoms, 16 k-points, spin-polarised): 69 s on 4 vCPUs (AMD EPYC)"}, {"method": "PBE", "program": "our DFT code", "values": {"formation energy": -2.504}, "volume_above_measured_percent": 3.5, "vCPU_hours": 0.77, "longest_run": "Our DFT code, PBE single point (40 atoms, 16 k-points, spin-polarised): 74 s on 4 vCPUs (AMD EPYC)"}, {"method": "PBEsol", "program": "our DFT code", "values": {"formation energy": -2.571}, "volume_above_measured_percent": -0.4, "vCPU_hours": 0.64, "longest_run": "Our DFT code, PBEsol single point (40 atoms, 16 k-points, spin-polarised): 76 s on 4 vCPUs (AMD EPYC)"}, {"method": "revPBE", "program": "our DFT code", "values": {"formation energy": -2.361}, "volume_above_measured_percent": 5.8, "vCPU_hours": 0.58, "longest_run": "Our DFT code, revPBE single point (40 atoms, 16 k-points, spin-polarised): 76 s on 4 vCPUs (AMD EPYC)"}, {"method": "RPBE", "program": "our DFT code", "values": {"formation energy": -2.353}, "volume_above_measured_percent": 6.6, "vCPU_hours": 0.8, "longest_run": "Our DFT code, RPBE relaxation (40 atoms, 16 k-points, 8 steps): 94 s on 16 vCPUs (AMD EPYC)"}], "GGAs with dispersion forces": [{"method": "BEEF-vdW", "program": "VASP 6.6.1", "values": {"formation energy": -2.561}, "volume_above_measured_percent": 4.0}, {"method": "optB86b-vdW", "program": "VASP 6.6.1", "values": {"formation energy": -2.705}, "volume_above_measured_percent": 0.9}, {"method": "optB88-vdW", "program": "VASP 6.6.1", "values": {"formation energy": -2.789}, "volume_above_measured_percent": 1.8}, {"method": "PBE+D3", "program": "our DFT code", "values": {"formation energy": -2.567}, "volume_above_measured_percent": 1.3, "vCPU_hours": 0.59, "longest_run": "Our DFT code, PBE+D3 single point (40 atoms, 16 k-points, spin-polarised): 86 s on 4 vCPUs (AMD EPYC)"}, {"method": "rev-vdW-DF2", "program": "VASP 6.6.1", "values": {"formation energy": -2.692}, "volume_above_measured_percent": 1.2}, {"method": "revPBE+D3", "program": "our DFT code", "values": {"formation energy": -2.493}, "volume_above_measured_percent": 1.3, "vCPU_hours": 1.0, "longest_run": "Our DFT code, revPBE+D3 relaxation (40 atoms, 16 k-points, 8 steps): 2.2 min on 16 vCPUs (Intel Xeon)"}, {"method": "rVV10", "program": "VASP 6.6.1", "values": {"formation energy": -2.729}, "volume_above_measured_percent": 3.7}, {"method": "vdW-DF-cx", "program": "VASP 6.6.1", "values": {"formation energy": -2.644}, "volume_above_measured_percent": -0.2}, {"method": "vdW-DF2", "program": "VASP 6.6.1", "values": {"formation energy": -2.847}, "volume_above_measured_percent": 7.8}, {"method": "vdW-DF3-opt2", "program": "VASP 6.6.1", "values": {"formation energy": -2.724}, "volume_above_measured_percent": 0.8}], "meta-GGAs": [{"method": "LAK", "program": "VASP 6.6.1", "values": {"formation energy": -2.826}, "volume_above_measured_percent": 3.7}, {"method": "MS2", "program": "VASP 6.6.1", "values": {"formation energy": -2.552}, "volume_above_measured_percent": -0.4}, {"method": "revTPSS", "program": "VASP 6.6.1", "notes": ["In our tests this functional took one or more elements, which it isn't run on, to energies that seem too low by over 0.1 eV per atom. A compound could do the same."], "values": {"formation energy": -2.554}, "volume_above_measured_percent": 0.8}, {"method": "r²SCAN", "program": "our DFT code", "values": {"formation energy": -2.761, "cohesive energy": 6.3}, "volume_above_measured_percent": 0.9, "vCPU_hours": 1.2, "longest_run": "Our DFT code, r²SCAN relaxation (40 atoms, 16 k-points, 7 steps): 2.0 min on 16 vCPUs (Intel Xeon)"}, {"method": "r²SCAN", "program": "VASP 6.6.1", "values": {"formation energy": -2.782, "cohesive energy": 6.31}, "volume_above_measured_percent": 0.7}, {"method": "r²SCAN+D3", "program": "our DFT code", "values": {"formation energy": -2.794}, "volume_above_measured_percent": -0.1, "vCPU_hours": 0.85, "longest_run": "Our DFT code, r²SCAN+D3 single point (40 atoms, 16 k-points, spin-polarised): 1.8 min on 4 vCPUs (AMD EPYC)"}, {"method": "r²SCAN+D4", "program": "our DFT code", "values": {"formation energy": -2.807}, "volume_above_measured_percent": 0.2, "vCPU_hours": 0.95, "longest_run": "Our DFT code, r²SCAN+D4 single point (40 atoms, 16 k-points, spin-polarised): 3.3 min on 4 vCPUs (Intel Xeon)"}, {"method": "r²SCAN+rVV10", "program": "our DFT code", "values": {"formation energy": -2.817, "cohesive energy": 6.48}, "volume_above_measured_percent": -0.3, "vCPU_hours": 1.7, "longest_run": "Our DFT code, r²SCAN+rVV10 relaxation (40 atoms, 16 k-points, 7 steps): 2.1 min on 16 vCPUs (Intel Xeon)"}, {"method": "SCAN", "program": "VASP 6.6.1", "values": {"formation energy": -2.702}, "volume_above_measured_percent": -0.2}, {"method": "r²SCAN+rVV10, corrected for spin–orbit coupling", "program": "our DFT code", "structure_from": "r²SCAN+rVV10", "spin_orbit_shift_from": {"formation energy": "r²SCAN+rVV10+SOC in our DFT code"}, "values": {"formation energy": -2.751}, "vCPU_hours": 1.1, "longest_run": "Our DFT code, r²SCAN+rVV10+SOC single point with band energies (40 atoms, 12 k-points, bands at 10 k-points): 4.0 min on 16 vCPUs (AMD EPYC)"}, {"method": "r²SCAN, corrected for spin–orbit coupling", "program": "our DFT code", "structure_from": "r²SCAN", "spin_orbit_shift_from": {"formation energy": "r²SCAN+SOC in our DFT code"}, "values": {"formation energy": -2.695}, "vCPU_hours": 1.7, "longest_run": "Our DFT code, r²SCAN+SOC single point with band energies (40 atoms, 12 k-points, bands at 10 k-points): 6.3 min on 16 vCPUs (Intel Xeon)"}], "hybrid functionals": [{"method": "B3LYP", "program": "our DFT code", "values": {"formation energy": -2.739}, "volume_above_measured_percent": 4.3, "vCPU_hours": 11, "longest_run": "Our DFT code, B3LYP relaxation (40 atoms, 8 k-points, 8 steps): 29 min on 16 vCPUs (Intel Xeon)"}, {"method": "HSE06", "program": "our DFT code", "values": {"formation energy": -2.57}, "volume_above_measured_percent": 1.3, "vCPU_hours": 7.8, "longest_run": "Our DFT code, HSE06 relaxation (40 atoms, 8 k-points, 7 steps): 17 min on 16 vCPUs (AMD EPYC)"}, {"method": "HSE06+D3", "program": "our DFT code", "values": {"formation energy": -2.618}, "volume_above_measured_percent": -1.6, "vCPU_hours": 6.7, "longest_run": "Our DFT code, HSE06+D3 relaxation (40 atoms, 8 k-points, 6 steps): 15 min on 16 vCPUs (Intel Xeon)"}, {"method": "HSEsol", "program": "our DFT code", "values": {"formation energy": -2.639}, "volume_above_measured_percent": -1.4, "vCPU_hours": 5.2, "longest_run": "Our DFT code, HSEsol relaxation (40 atoms, 8 k-points, 8 steps): 11 min on 16 vCPUs (AMD EPYC)"}, {"method": "PBE0", "program": "our DFT code", "values": {"formation energy": -2.591}, "volume_above_measured_percent": 1.2, "vCPU_hours": 6.7, "longest_run": "Our DFT code, PBE0 relaxation (40 atoms, 8 k-points, 7 steps): 17 min on 16 vCPUs (AMD EPYC)"}, {"method": "r²SCAN0", "program": "our DFT code", "values": {"formation energy": -2.768}, "volume_above_measured_percent": -0.1, "vCPU_hours": 5.6, "longest_run": "Our DFT code, r²SCAN0 relaxation (40 atoms, 8 k-points, 7 steps): 13 min on 16 vCPUs (AMD EPYC)"}, {"method": "r²SCANh", "program": "our DFT code", "values": {"formation energy": -2.764}, "volume_above_measured_percent": 0.5, "vCPU_hours": 6.0, "longest_run": "Our DFT code, r²SCANh relaxation (40 atoms, 8 k-points, 7 steps): 16 min on 16 vCPUs (Intel Xeon)"}, {"method": "HSE06, corrected for spin–orbit coupling", "program": "our DFT code", "structure_from": "HSE06", "spin_orbit_shift_from": {"formation energy": "r²SCAN+SOC in our DFT code"}, "values": {"formation energy": -2.504}, "vCPU_hours": 7.3, "longest_run": "Our DFT code, HSE06+SOC single point (40 atoms, 8 k-points): 12 min on 32 vCPUs (AMD EPYC)"}]}, "without_a_value": [{"methods": ["AM05 in VASP"], "why": "It ran, and gave no value of this that we count. Its report says: Elemental O couldn't be calculated in AM05, so there is no formation energy."}, {"methods": ["OFR2 in VASP"], "why": "Our set-up doesn't run it."}]}